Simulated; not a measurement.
{"formula": "CaRhIrAl2", "space_group": "P4/nmm", "property": "orbital make-up of the electronic states", "method": {"name": "r²SCAN, with Löwdin's projections of the states", "program": "our DFT code", "known_error": "In our tests on 61 crystals, our DFT code and VASP agreed within 0.05 eV on a centre and 1 point on a share nine times in ten, but another choice of orbitals often changes a share by 10 to 60% of itself, and typically moves a centre by 0.1 eV, or by 0.3 for an early metal's d and 0.7 for a metal's p."}, "notes": ["Our DFT code projects the states on free atoms' orbitals, made orthogonal by Löwdin's method, and our own script averages over energy, so counts and shares are approximate.", "A shell's centre is the mean energy of the middle 80% of its filled states, over all its element's atoms, and its marks are the means around their 10% and 90% points. Its count includes its share of the bonds, so a formally empty shell has one too.", "Energies are from the Fermi level, and states are counted down to −12 eV, or −17 for Al 3p. A shell may have gaps between its marks, so its centre is a mean and needn't be a level. Weight in a distant band can pull a mark far out, and the centre too.", "Densities of states are of both spins, and are converged to about 5%, except beside narrow peaks and in dips. Those at the Fermi level are averaged over about 0.1 eV, so beside a steep edge they take in its tail.", "The rest of the states lies in shells that aren't named, such as most elements' outer s, or in no orbital, as between the atoms. Most metals' empty p shells aren't projected on, so their neighbours' counts and shares take in part of that weight.", "The empty d shell of Ca is projected on for the shares, and not for the counts.", "The d shell of Ca is wide enough to take in part of the neighbours' states, so its weight at the Fermi level can be too high.", "These states are calculated without spin–orbit coupling, which would split Ir 5d."], "structure": {"origin_choice": 2, "cell": {"a": 4.243, "c": 9.991}, "sites": [["Ca", "2c", 0.25, 0.25, 0.2397], ["Rh", "2a", 0.75, 0.25, 0], ["Ir", "2c", 0.25, 0.25, 0.6319], ["Al", "2b", 0.75, 0.25, 0.5], ["Al", "2c", 0.25, 0.25, 0.8807]], "relaxed_in": "r²SCAN", "starting_structure": "a calculated one from the Open Quantum Materials Database"}, "values": {"filled_shells": {"Rh 4d": {"electrons_per_atom": 8.6, "centre_eV": -2.38, "lower_mark_eV": -4.1, "upper_mark_eV": -1.2}, "Ir 5d": {"electrons_per_atom": 8.4, "centre_eV": -2.64, "lower_mark_eV": -4.3, "upper_mark_eV": -1.5}, "Al 3p": {"electrons_per_atom": 2.1, "centre_eV": -3.26, "lower_mark_eV": -6.1, "upper_mark_eV": -0.8}}, "states_at_the_fermi_level_per_eV_per_atom": 0.34, "mean_states_per_eV_per_atom_in_ranges_from_the_fermi_level": {"−1.5 to 0 eV": 0.51, "−0.3 to 0 eV": 0.35, "0 to 0.3 eV": 0.33, "0 to 1.5 eV": 0.4}, "shares_at_the_fermi_level_percent": {"Al 3p": 37, "Ir 5d": 20, "Rh 4d": 16, "Ca 3d": 10, "the rest": 17}, "states_at_the_fermi_level_per_eV_per_atom_of_its_element": {"Ca 3d": 0.17, "Rh 4d": 0.28, "Ir 5d": 0.34, "Al 3p": 0.32}}, "ground_state": {"method": "r²SCAN", "program": "our DFT code", "energy_above_hull_meV_per_atom": 61, "magnetic_order": "none"}, "notes_on_the_results": {"notes": ["Within 1.5 eV of the Fermi level the density of states, per eV and atom and averaged over about 0.1 eV, is highest (0.93) at −1.25 eV. Within 1.5 eV of the Fermi level it is lowest (0.25) at −0.60 eV."]}, "run_times": {"this_property": ["Our DFT code, r²SCAN single point with density of states, 2 runs (10 atoms, 324 k-points, 1,792-point k-mesh for the density of states): 12 to 14 s each on 16 vCPUs (AMD EPYC).", "Of these, the runs added for the analysis of the shells (methods run: r²SCAN) used 3.2 vCPU-minutes.", "Of these, the runs added for the analysis of the Fermi level (methods run: r²SCAN) used 3.7 vCPU-minutes.", "A calculation may also rest on runs that weren't added for it."]}}